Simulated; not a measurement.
{"formula": "PrP", "space_group": "Fm-3m", "property": "plasma frequency and Fermi velocity", "method": {"name": "r²SCAN+rVV10", "program": "Our DFT code and BoltzTraP2 26.3.1", "known_error": "In our tests on 28 metals, its plasma frequencies missed the measured ones by 13% in the median and were mostly too high, most of all in the magnets Fe and FeSn, at 1.7 and 2.6 times the measured."}, "notes": ["BoltzTraP2 interpolated the bands from 816 irreducible k-points. The sums over the Fermi surface are at 300 K, without spin–orbit coupling. The plasma frequency is Drude's, unscreened. All electrons are taken to have one mean free path λ, which isn't calculated. Correlations that make electrons heavier are left out.", "The remaining notes are on the crystal's structure and ground state.", "Pr is calculated as trivalent, with its 4f electrons held in the core, so their moment and levels are left out. Its PAW file is pslibrary's, regenerated with an added f projector that was set by agreement with VASP."], "values": {"plasma_frequency_eV": 1.79, "rms_fermi_velocity_1e5_m_per_s": 6.24, "resistivity_times_mean_free_path_1e-16_ohm_m2": 97.8}, "structure": {"cell": {"a": 5.943}, "sites": [["Pr", "4a", 0, 0, 0], ["P", "4b", 0.5, 0.5, 0.5]], "relaxed_in": "r²SCAN+rVV10", "starting_structure": "a measured one from the Crystallography Open Database"}, "ground_state": {"method": "r²SCAN+rVV10", "program": "our DFT code", "energy_above_hull_meV_per_atom": 0, "magnetic_order_without_4f_moments": "none"}, "run_times": {"this_property": ["Our DFT code, r²SCAN+rVV10 single point with band energies, 7 runs (2 atoms, 1,024 k-points): from 3 s (bands at 56 k-points) to 9 s (bands at 816 k-points) on 4 vCPUs (AMD EPYC), summing to 39 s.", "BoltzTraP2, band interpolation and Boltzmann transport, 4 runs (2 atoms, 4 bands): from 8 s (328 irreducible k-points) to 22 s (816 irreducible k-points) on 4 vCPUs (Intel Xeon), summing to 50 s.", "Together these used 5.9 vCPU-minutes."]}}